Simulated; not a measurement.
{"material": "amorphous SiO₂/largely crystalline HfO₂ with an oxide layer of 75% In and 25% Ta", "family": "dipole layers between amorphous silica and largely crystalline hafnia", "design": {"dopant": "Ta", "codopant": "In", "share": 75}, "added_cations_1e14_per_cm2": {"In": 5.44, "Ta": 1.81}, "method": "Learned potentials made this structure. NEP89 quenched the two films, and PET-MAD relaxed them, and then, with every mass set to 25 u, melted the middle of the stack at 5000 K, held it at 3200 K for 4.5 ps, cooled it to 1400 K in 9 ps and then to 100 K, and relaxed it. r²SCAN at 500 eV (PAW, Γ point, dipole correction) then relaxed it for up to 12 steps, towards 0.12 eV/Å. Atoms tagged 0 stayed where the potentials put them, and those tagged 2 moved as one body. The undoped stacks' and crystalline oxides' values were calculated beforehand in the DFT code, with the same PAW files. A threshold shift is the vacuum step of a blank, which is the same stack with a layer of HfO₂, less this stack's.", "check_against_measurements": "This method missed its check: for six elements, differences between mean shifts were 0.32 V off, where 0.25 was allowed and predicting no change gives 0.44. That supports a large change's direction, and not its size. The other quantities are unchecked. No measured shift was compared for In.", "limits": "There is no silicon channel, gate metal or fixed charge, and the layer was put at the interface by hand. The potentials have no explicit long-range electrostatics. PET-MAD's energies favour large dipoles more than r²SCAN's do, so it probably exaggerates differences between layers. The slab's free faces can set its gap. The melt's height is fixed by an assumed volume for each oxide, which the added thickness mostly repeats.", "note": "This is one small glass. Its step scatters from glass to glass by 0.6 to 1.2 V, depending on the layer, so only the mean of many is a prediction. A state's shares are as the DFT code divides it among the atoms, and another division would give other shares.", "zero_of_the_shifts": "The blank only adds HfO₂ to HfO₂, which should shift nothing, yet its vacuum step lies 0.26 ± 0.05 V from that of the stack with no layer, for an unknown cause. So the zero of these shifts is unsure by about that much, and those from the blank were mostly more negative than the measured ones. This layer's mean shift is negative from the blank and positive from the stack with no layer, so the calculation doesn't show which way it moves a threshold.", "threshold_shift_of_all_cells_V": {"mean": -0.159, "standard_error": 0.066, "cells": 127, "mean_from_the_stack_with_no_layer": 0.106}, "r2SCAN": {"vacuum_step_hafnia_less_silica_eV": -2.943, "slab_gap_eV": 0.69, "highest_filled_state_shares": {"O": 0.93, "Si": 0.07, "Hf": 0.0, "Ta": 0.0, "In": 0.0}, "lowest_empty_state_shares": {"O": 0.54, "Si": 0.03, "Hf": 0.09, "Ta": 0.02, "In": 0.33}, "threshold_shift_V": 1.394, "largest_force_left_eV_per_angstrom": 0.484, "dopants": {"In": {"effective_coordination_number": 4.97, "oxygen_bond_angstrom": 2.148, "share_of_its_oxygens_on_Si": 0.37, "share_of_its_oxygens_on_Hf": 0.74}, "Ta": {"effective_coordination_number": 4.12, "oxygen_bond_angstrom": 1.898, "share_of_its_oxygens_on_Si": 0.44, "share_of_its_oxygens_on_Hf": 0.22}}, "Si_O_Si_bridges": 38, "oxygens_on_one_Si": 20, "O_O_bonds": 0}, "structure_from_the_learned_potentials": {"cell_angstrom": [10.5, 10.5, 29.0], "elements": "O O Si O O O O O O O Si O O O Si Si O O Si Si O O Si Si O O Si O Si Si O Si Si Si Si Si O Si Si O Si O Si O O O O O Si O O O O O O Si O O O O O O O Si O O Si O O O O O Hf O O Hf O O O O O Hf Hf Hf O Hf O O O O Hf O O O Hf O O Hf Hf O O O O O O O Hf O O O Hf Hf Hf O O O O O O O O Hf O O O Hf Hf Hf O Hf O Hf O O Hf O O O O Hf Hf Hf O O Ta O In O O O O In O In In Ta O O O In In O O O O O", "tags": "0101110100101101000010010111110001110000000001010000111101111101111110002112122122111122222122111122112112122111211221212211211212222112112212211111111111111111111111", "positions_angstrom": [[8.918, 8.432, 8.258], [2.758, 2.979, 12.269], [9.775, 1.052, 7.024], [7.058, 9.257, 9.712], [8.097, 8.373, 15.056], [5.256, 0.0, 10.979], [4.837, 8.443, 7.856], [4.292, 7.97, 11.74], [6.283, 1.078, 8.472], [0.777, 1.049, 6.437], [8.707, 2.152, 15.54], [5.702, 6.305, 5.427], [9.118, 8.847, 11.096], [4.898, 6.443, 9.824], [7.134, 6.383, 6.3], [4.11, 3.778, 12.751], [3.78, 4.45, 5.172], [2.109, 9.531, 5.312], [1.842, 8.138, 6.153], [5.511, 2.351, 7.826], [7.943, 2.557, 16.932], [2.535, 3.349, 7.126], [4.111, 5.93, 5.823], [8.888, 5.096, 10.131], [6.579, 3.515, 7.603], [0.614, 0.02, 10.711], [0.576, 1.334, 9.753], [2.321, 6.562, 10.619], [7.698, 6.828, 14.58], [8.342, 8.226, 9.75], [4.159, 5.885, 7.447], [8.142, 3.76, 7.325], [2.794, 3.078, 8.695], [1.128, 2.712, 12.286], [1.366, 5.621, 9.627], [3.934, 2.499, 15.503], [8.94, 2.442, 6.725], [2.239, 0.499, 6.01], [9.228, 8.556, 6.667], [8.087, 7.658, 5.898], [5.133, 6.892, 8.29], [8.111, 5.044, 6.3], [3.501, 2.99, 5.862], [4.367, 2.756, 8.895], [4.866, 2.257, 6.352], [0.328, 2.514, 10.873], [2.849, 6.98, 5.504], [8.224, 4.215, 11.371], [3.508, 9.333, 8.185], [3.264, 0.193, 7.291], [6.653, 6.576, 7.842], [2.259, 8.384, 7.722], [8.009, 3.043, 14.329], [8.759, 6.263, 13.517], [2.722, 7.242, 15.603], [3.971, 9.521, 11.254], [0.204, 7.961, 6.21], [2.29, 4.246, 9.655], [7.366, 1.402, 10.641], [3.001, 10.048, 12.385], [5.05, 5.739, 16.54], [0.856, 1.306, 13.104], [8.663, 4.085, 8.836], [6.477, 0.274, 9.912], [3.316, 9.523, 9.763], [10.46, 5.333, 10.449], [3.87, 6.536, 11.085], [1.971, 1.721, 9.089], [8.707, 0.897, 12.69], [9.102, 10.183, 6.415], [2.8, 1.732, 5.079], [9.939, 0.973, 8.644], [10.316, 8.073, 23.494], [8.63, 0.489, 15.627], [6.451, 2.399, 19.164], [6.816, 2.826, 23.496], [1.531, 10.453, 20.275], [1.569, 4.119, 23.868], [3.316, 1.35, 22.107], [4.993, 8.747, 16.022], [10.315, 9.325, 21.91], [3.316, 2.824, 23.494], [4.852, 1.371, 18.528], [8.329, 1.368, 18.675], [6.671, 0.101, 18.071], [8.604, 6.655, 18.186], [8.566, 1.68, 23.921], [3.316, 6.601, 22.109], [6.817, 6.6, 22.108], [8.565, 9.369, 23.868], [8.567, 5.488, 22.396], [8.81, 7.981, 19.722], [10.317, 6.603, 22.105], [1.565, 1.678, 23.919], [9.731, 4.707, 14.34], [7.211, 5.155, 18.205], [3.336, 10.498, 18.161], [10.325, 4.18, 19.774], [3.316, 8.074, 23.496], [5.066, 1.678, 23.92], [8.763, 2.853, 19.869], [7.14, 8.058, 17.892], [10.316, 1.352, 22.108], [0.536, 5.489, 15.573], [1.241, 10.352, 15.919], [5.067, 6.928, 23.92], [10.001, 9.425, 15.624], [6.815, 9.324, 21.912], [10.315, 4.075, 21.914], [10.152, 2.872, 15.598], [6.699, 9.05, 19.677], [7.454, 2.603, 12.141], [6.818, 8.073, 23.495], [1.538, 5.128, 20.344], [4.02, 3.766, 14.446], [5.062, 4.119, 23.869], [8.563, 4.12, 23.87], [0.036, 9.244, 13.728], [6.816, 1.351, 22.109], [2.576, 5.208, 17.87], [8.569, 6.928, 23.921], [5.066, 0.238, 22.396], [4.936, 8.133, 19.676], [10.022, 7.931, 17.004], [3.316, 4.074, 21.911], [3.305, 4.521, 19.615], [6.961, 4.16, 19.887], [1.565, 0.239, 22.393], [0.667, 2.777, 18.506], [5.066, 5.489, 22.396], [5.066, 9.368, 23.869], [8.565, 0.239, 22.395], [6.816, 4.073, 21.913], [5.065, 0.122, 20.19], [3.266, 9.222, 19.766], [1.564, 9.369, 23.867], [10.28, 5.443, 18.179], [8.43, 0.008, 20.206], [3.316, 9.323, 21.911], [10.316, 2.824, 23.496], [10.371, 9.304, 19.735], [1.565, 5.489, 22.396], [1.565, 6.928, 23.921], [5.134, 5.097, 20.208], [4.558, 7.066, 15.415], [1.01, 6.083, 8.172], [1.155, 3.961, 16.798], [8.216, 6.615, 10.059], [4.099, 5.325, 12.202], [8.631, 5.376, 20.257], [4.078, 1.067, 14.817], [1.529, 0.993, 17.726], [6.109, 6.831, 14.209], [1.4, 6.883, 17.227], [2.342, 0.25, 14.114], [9.956, 10.174, 12.152], [0.41, 3.95, 13.032], [3.547, 2.651, 19.195], [2.508, 2.459, 16.33], [6.848, 9.436, 16.34], [6.538, 4.252, 16.465], [1.572, 8.198, 19.027], [7.996, 5.733, 15.825], [5.127, 2.643, 16.652], [5.531, 3.073, 12.425], [10.03, 0.14, 18.169]]}, "structure_after_r2SCAN": {"cell_angstrom": [10.5, 10.5, 29.0], "elements": "O O Si O O O O O O O Si O O O Si Si O O Si Si O O Si Si O O Si O Si Si O Si Si Si Si Si O Si Si O Si O Si O O O O O Si O O O O O O Si O O O O O O O Si O O Si O O O O O Hf O O Hf O O O O O Hf Hf Hf O Hf O O O O Hf O O O Hf O O Hf Hf O O O O O O O Hf O O O Hf Hf Hf O O O O O O O O Hf O O O Hf Hf Hf O Hf O Hf O O Hf O O O O Hf Hf Hf O O Ta O In O O O O In O In In Ta O O O In In O O O O O", "tags": "0101110100101101000010010111110001110000000001010000111101111101111110002112122122111122222122111122112112122111211221212211211212222112112212211111111111111111111111", "positions_angstrom": [[8.918, 8.432, 8.258], [2.826, 2.933, 11.896], [9.775, 1.052, 7.024], [6.998, 9.192, 9.645], [8.054, 8.847, 14.58], [5.341, -0.006, 10.99], [4.837, 8.443, 7.856], [4.084, 7.984, 11.842], [6.283, 1.078, 8.472], [0.777, 1.049, 6.437], [8.339, 2.623, 15.1], [5.702, 6.305, 5.427], [9.055, 9.043, 11.064], [4.939, 6.573, 9.857], [7.134, 6.383, 6.3], [4.11, 3.818, 12.334], [3.78, 4.45, 5.172], [2.109, 9.531, 5.312], [1.842, 8.138, 6.153], [5.511, 2.351, 7.826], [7.643, 3.149, 16.47], [2.535, 3.349, 7.126], [4.111, 5.93, 5.823], [8.987, 5.174, 10.05], [6.579, 3.515, 7.603], [0.691, 0.011, 10.681], [0.601, 1.309, 9.708], [2.287, 6.708, 10.324], [7.723, 7.319, 13.976], [8.352, 8.268, 9.747], [4.159, 5.885, 7.447], [8.142, 3.76, 7.325], [2.794, 3.078, 8.695], [1.211, 2.747, 12.124], [1.366, 5.656, 9.359], [3.808, 2.726, 15.16], [8.94, 2.442, 6.725], [2.239, 0.499, 6.01], [9.228, 8.556, 6.667], [8.087, 7.658, 5.898], [5.133, 6.892, 8.29], [8.111, 5.044, 6.3], [3.501, 2.99, 5.862], [4.367, 2.756, 8.895], [4.866, 2.257, 6.352], [0.276, 2.499, 10.79], [2.849, 6.98, 5.504], [8.481, 4.357, 11.452], [3.508, 9.333, 8.185], [3.264, 0.193, 7.291], [6.653, 6.576, 7.842], [2.259, 8.384, 7.722], [7.487, 3.392, 13.919], [8.879, 6.785, 12.994], [2.551, 7.801, 14.774], [3.988, 9.633, 11.244], [0.204, 7.961, 6.21], [2.33, 4.305, 9.606], [7.529, 1.292, 10.536], [3.102, 10.227, 12.374], [4.729, 6.125, 15.172], [0.971, 1.401, 13.019], [8.663, 4.085, 8.836], [6.525, 0.23, 9.857], [3.357, 9.515, 9.775], [10.542, 5.418, 10.341], [3.745, 6.608, 10.928], [2.005, 1.714, 9.091], [8.748, 1.198, 12.701], [9.102, 10.183, 6.415], [2.8, 1.732, 5.079], [9.939, 0.973, 8.644], [10.014, 8.373, 22.741], [8.285, 0.989, 15.39], [6.142, 2.587, 18.688], [6.513, 3.125, 22.744], [1.214, 10.78, 19.461], [1.266, 4.418, 23.116], [3.014, 1.65, 21.354], [4.771, 9.11, 14.787], [10.012, 9.624, 21.158], [3.014, 3.124, 22.742], [4.601, 1.635, 17.873], [8.0, 1.659, 17.968], [6.336, 0.418, 17.357], [8.251, 6.912, 17.485], [8.264, 1.979, 23.168], [3.014, 6.9, 21.356], [6.515, 6.9, 21.356], [8.262, 9.668, 23.116], [8.264, 5.787, 21.643], [8.437, 8.285, 19.064], [10.014, 6.902, 21.352], [1.262, 1.977, 23.166], [9.649, 5.043, 13.554], [6.699, 5.576, 17.482], [3.205, 10.666, 17.502], [9.997, 4.505, 19.015], [3.014, 8.374, 22.743], [4.763, 1.978, 23.167], [8.461, 3.174, 19.141], [6.91, 8.445, 17.119], [10.013, 1.651, 21.355], [0.375, 5.861, 14.889], [1.087, 10.611, 15.763], [4.764, 7.228, 23.168], [9.727, 9.927, 15.483], [6.513, 9.623, 21.159], [10.013, 4.375, 21.161], [9.779, 3.33, 14.944], [6.486, 9.359, 18.951], [7.444, 2.697, 11.866], [6.515, 8.372, 22.743], [1.248, 5.404, 19.594], [4.126, 3.776, 13.977], [4.759, 4.418, 23.116], [8.26, 4.42, 23.118], [0.003, 9.502, 13.652], [6.514, 1.65, 21.356], [2.342, 5.49, 17.12], [8.266, 7.227, 23.168], [4.764, 0.537, 21.643], [4.747, 8.359, 18.962], [9.889, 8.319, 16.712], [3.013, 4.374, 21.158], [2.977, 4.713, 18.876], [6.638, 4.442, 19.109], [1.262, 0.538, 21.64], [0.367, 3.125, 17.808], [4.763, 5.788, 21.643], [4.763, 9.668, 23.116], [8.262, 0.539, 21.643], [6.513, 4.373, 21.16], [4.79, 0.369, 19.528], [3.097, 9.408, 19.063], [1.262, 9.668, 23.114], [9.923, 5.721, 17.429], [8.074, 0.329, 19.501], [3.014, 9.622, 21.158], [10.014, 3.124, 22.744], [10.135, 9.42, 18.914], [1.263, 5.788, 21.643], [1.262, 7.227, 23.168], [4.781, 5.313, 19.473], [4.302, 7.492, 14.043], [0.978, 5.956, 7.909], [0.902, 4.234, 16.061], [8.255, 6.658, 10.055], [3.959, 5.449, 12.076], [8.281, 5.697, 19.486], [4.121, 1.19, 14.842], [1.408, 1.354, 17.49], [6.235, 7.337, 13.392], [1.281, 7.215, 16.371], [2.379, 0.176, 14.154], [9.942, 10.385, 12.099], [0.672, 4.115, 12.777], [3.091, 2.785, 18.531], [2.267, 2.721, 15.717], [6.431, 9.799, 15.57], [6.214, 4.763, 15.612], [1.406, 8.39, 18.437], [7.855, 6.202, 15.231], [4.854, 3.173, 16.345], [5.528, 3.239, 11.831], [9.698, 0.378, 17.515]]}, "run_times": ["melt and quench of 2 cells with the learned potential PET-MAD, 64 runs (166 atoms): 2,047 to 6,101 s each on 4 vCPUs (AMD EPYC, Intel Xeon).", "r²SCAN relaxation, 128 runs (166 atoms): 127 to 1,337 s each on 16 vCPUs (AMD EPYC, Intel Xeon).", "HSE06 single point, 4 runs (166 atoms): 655 to 1,292 s each on 16 vCPUs (AMD EPYC, Intel Xeon)."]}